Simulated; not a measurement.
{"formula": "NiPd4Pt2", "space_group": "Cmmm", "property": "electric field gradients and quadrupole couplings", "method": {"name": "r²SCAN", "program": "our DFT code", "known_error": "These runs use our DFT code's usual PAW data, as the ground state did."}, "notes": ["The gradients are for atoms at rest. Vzz is the tensor's principal value of largest size. A coupling is the size of eQVzz/h, for the isotope's tabulated quadrupole moment Q (Stone, IAEA, INDC(NDS)-0833, 2021). A site's number counts its element's sites in the structure's order.", "Spin–orbit coupling is left out, which can move the gradients at and beside Pt. In our tests it moved some heavy elements' by next to nothing, and Bi's in Bi₂Se₃ by over half.", "We haven't compared a gradient at Pt with measurement, so the known error doesn't cover it.", "The gradients are those of the magnetic state, whose order, uneven filling of the orbitals or slight distortion can give a site a gradient or an asymmetry that the structure's symmetry forbids. Where it makes a site's atoms differ, the largest is given. An NQR line leaves out the hyperfine field of that order, which would split it.", "The remaining notes are on the crystal's structure and ground state.", "r²SCAN can give a metal moments that are too large, or that the real one lacks, and can choose the wrong order."], "caution": "Some of these results are doubtful; see the notes after them.", "structure": {"cell": {"a": 2.726, "b": 27.605, "c": 2.725}, "sites": [["Ni", "2a", 0, 0, 0], ["Pd", "4i", 0, 0.1354, 0], ["Pd", "4j", 0, 0.4382, 0.5], ["Pt", "4j", 0, 0.2911, 0.5]], "relaxed_in": "r²SCAN", "starting_structure": "a calculated one from the Alexandria database"}, "values": {"sites": {"Ni": {"Vzz_1e21_V_per_m2": 3.25, "asymmetry": 0.17, "isotope": "61Ni", "quadrupole_coupling_size_MHz": 12.7, "highest_NQR_line_MHz": 6.39}, "Pd1": {"Vzz_1e21_V_per_m2": -1.35, "asymmetry": 0.39, "isotope": "105Pd", "quadrupole_coupling_size_MHz": 21.5, "highest_NQR_line_MHz": 6.28}, "Pd2": {"Vzz_1e21_V_per_m2": 0.65, "asymmetry": 0.69, "isotope": "105Pd", "quadrupole_coupling_size_MHz": 10.4, "highest_NQR_line_MHz": 2.89}, "Pt": {"Vzz_1e21_V_per_m2": -2.5, "asymmetry": 0.87, "Vzz_axis": "along c (towards a neighbouring Pt)"}}}, "ground_state": {"method": "r²SCAN", "program": "our DFT code", "energy_above_hull_meV_per_atom": 75, "magnetic_order": "ferromagnetic", "kind_of_order_is_decided_in_this_method": false}, "notes_on_the_results": {"notes": ["At Pt, a coarser mesh of k-points changes the gradient by 12%.", "By Löwdin's projections in our DFT code, Pt's d orbitals hold 8.92 electrons, and dxy + dx²−y² − (dxz + dyz)/2 − dz² is −0.11, with z along the axis of Vzz. These counts move charge from anions to cations, so they compare only between sites with like neighbours, and to about 0.03 electron. A positive imbalance makes Vzz more positive, but uneven p orbitals, which aren't counted, often outweigh it.", "The gradient at Pd1, Pd2 and Pt is what is left of large parts that cancel. In our repeats of gradients over 0.3 × 10²¹ V/m² that passed our other checks, our DFT code's and VASP's sizes differed by over a quarter at 3 of 36 sites of Pd.", "The gradient at Ni is less sure than the known error says. In our repeats of gradients over 0.3 × 10²¹ V/m² that passed our other checks, our DFT code's and VASP's sizes differed by over a quarter at 17 of 48 sites of Ni, against 4% of the sites of most other elements.", "At Ni, Pd1 and Pd2, a coarser mesh of k-points may change the gradient by up to a quarter, or by 0.04 × 10²¹ V/m² where it is small.", "Where the asymmetry is near 1, Vzz's sign and axis say little.", "The remaining notes are on the crystal's structure and ground state.", "The magnetic order is undecided, since the lowest states are too close to rank with confidence."]}, "run_times": {"this_property": ["Our DFT code, r²SCAN single point with electric field gradients (7 atoms, 3,872 k-points, spin-polarised): 1.9 min on 16 vCPUs (Intel Xeon).", "Our DFT code, r²SCAN single point with electric field gradients on a coarser k-mesh as a check (7 atoms, 2,016 k-points, spin-polarised): 1.8 min on 16 vCPUs (Intel Xeon).", "Our DFT code, r²SCAN single point (7 atoms, 864 k-points, spin-polarised): 54 s on 16 vCPUs (AMD EPYC).", "Together these used 72 vCPU-minutes."]}}